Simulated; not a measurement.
{"formula": "UP2S7", "space_group": "Fddd", "property": "surface energy and band edges", "of": {"face": "(0 0 1)", "termination": "half a plane of S, with 2 S at 1.46 Å and 2 P at 1.69 Å beneath it as cut"}, "method": {"name": "r²SCAN+rVV10 on a slab, with HSE06 for the band edges that are marked so", "program": "dft"}, "notes": ["The cut leaves half of one plane on each side, and a face that ends in a whole plane can have very different values.", "The cut breaks 3.0 P–S (2.12 Å) bonds per nm², for the two new faces together.", "The slab is bare and stoichiometric. A learned potential (PET-OMat) chose its cut and starting positions, from which r²SCAN+rVV10 relaxed it, with its middle held.", "The values leave out spin–orbit coupling.", "The remaining notes are on the crystal's structure and ground state.", "A partly filled 5f shell has several states in r²SCAN, and a calculation can end in one that is up to 0.1 eV per atom above the lowest, with another gap and another ranking of the magnetic orders.", "The ground state's moments on uranium are the spins alone, without the orbital moments that spin–orbit coupling brings. The real moments on uranium, and their order, may be quite different, or they may vanish.", "r²SCAN puts the filled 5f levels of uranium too high and the empty ones too low, so the real gap may be much wider than r²SCAN's.", "With spin–orbit coupling a gap in r²SCAN+rVV10 is usually too narrow, so it needn't be nearer the real one than the gap without.", "r²SCAN+rVV10 can choose the wrong magnetic order, or give one to a crystal that really has none."], "caution": "Some of these results are doubtful; see the notes after them.", "values": {"surface_energy_J_per_m2": null, "ionisation_energy_eV": null, "electron_affinity_eV": null}, "structure": {"origin_choice": 2, "cell": {"a": 8.973, "b": 15.101, "c": 30.355}, "sites": [["U", "16g", 0.125, 0.125, 0.0137], ["P", "32h", 0.1166, 0.3188, 0.0692], ["S", "16f", 0.125, 0.4027, 0.125], ["S", "32h", 0.0352, 0.2773, 0.4232], ["S", "32h", 0.0662, 0.0063, 0.9431], ["S", "32h", 0.0879, 0.3427, 0.73]], "relaxed_in": "r²SCAN+rVV10", "starting_structure": "a measured one from the Crystallography Open Database", "slab": {"atoms": 80, "thickness_A": 30.4, "surface_cell": {"a": 8.78, "b": 8.78, "gamma": 118.6}}}, "ground_state": {"method": "r²SCAN+rVV10", "program": "dft", "energy_above_hull_meV_per_atom": 0, "magnetic_order": "ferromagnetic", "kind_of_order_is_decided_in_this_method": false}, "notes_on_the_results": {"notes": ["The slab, or the cell that it's set against, may not have kept the crystal's state of spins and orbitals. So its figures are unreliable, and none is given as a value.", "The remaining notes are on the crystal's structure and ground state.", "The magnetic order is undecided, since the lowest states are too close to rank with confidence.", "The gap depends on the order: in r²SCAN+rVV10 and on the same k-points, another state, with opposed spins and no net moment, has a gap that is 0.07 eV wider.", "The ground state's band edges weren't searched for again with spin–orbit coupling, so its gap with that may be too wide."], "on_the_method": {"known_error": "None applies, since it gives no value."}}, "run_times": {"this_property": ["The learned potential PET-OMat, first guess at the structure, which DFT may not use (40 atoms): 9 s on 4 vCPUs (Intel Xeon).", "The learned potential PET-OMat, screening and relaxations of candidate slabs, 4 runs: from 1.9 min (at most 96 atoms, 1 face) to 17 min (at most 200 atoms, 9 faces) on 16 vCPUs, summing to 24 min.", "r²SCAN+rVV10 relaxation in a fixed cell, 12 runs (spin-polarised, cell with vacuum): from 1.8 min (40 atoms, 9 k-points, 8 steps) to 30 min (120 atoms, 6 k-points, 11 steps) on 16 vCPUs, summing to 1.9 h.", "r²SCAN+rVV10 single point, 21 runs (spin-polarised): from 42 s (40 atoms, 4 k-points, cell with vacuum) to 14 min (120 atoms, 8 k-points, cell with vacuum) on 16 vCPUs, summing to 71 min.", "r²SCAN+rVV10 single point with band energies, 7 runs (spin-polarised): from 16 s (40 atoms, 9 k-points, bands at 1 k-point) to 21 min (120 atoms, 8 k-points, bands at 17 k-points, cell with vacuum) on 16 vCPUs, summing to 53 min.", "HSE06 single point, with its SCF unconverged, 4 runs (spin-polarised): from 4.3 min (40 atoms, 9 k-points) to 36 min (80 atoms, 4 k-points, cell with vacuum) on 32 vCPUs (Intel Xeon), summing to 88 min.", "HSE06 single point, with its SCF unconverged (40 atoms, 4 k-points, spin-polarised, cell with vacuum): 7.3 min on 16 vCPUs (Intel Xeon).", "HSE06 single point, 3 runs (spin-polarised): from 11 min (40 atoms, 9 k-points) to 4.8 h (80 atoms, 2 k-points, cell with vacuum) on 32 vCPUs, summing to 5.2 h.", "HSE06 single point, 2 runs (40 atoms, 4 k-points, spin-polarised, cell with vacuum): 2.6 to 3.5 h each on 16 vCPUs (Intel Xeon).", "PBEsol+U single point, 2 runs (40 atoms, 3 k-points, spin-polarised): 27 to 81 s each on 4 vCPUs (AMD EPYC).", "PBEsol+U search for the lowest filling of the orbitals (40 atoms, 3 k-points, spin-polarised, light settings): 4.3 min on 4 vCPUs (AMD EPYC).", "HSE06 single point, out of memory, 2 runs (80 atoms, 4 k-points, spin-polarised, cell with vacuum): 15 to 36 s each on 16 vCPUs (Intel Xeon).", "Together these used 384 vCPU-hours.", "These runs were for 6 cuts of its faces together."]}}